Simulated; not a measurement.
{"formula": "NbV2WMo5", "space_group": "Cmc2_1", "property": "orbital make-up of the electronic states", "method": {"name": "r²SCAN, with Löwdin's projections of the states", "program": "our DFT code", "known_error": "In our tests on 61 crystals, our DFT code and VASP agreed within 0.05 eV on a centre and 1 point on a share nine times in ten, but another choice of orbitals often changes a share by 10 to 60% of itself, and typically moves a centre by 0.1 eV, or by 0.3 for an early metal's d and 0.7 for a metal's p."}, "notes": ["Our DFT code projects the states on free atoms' orbitals, made orthogonal by Löwdin's method, and our own script averages over energy, so counts and shares are approximate.", "A shell's centre is the mean energy of the middle 80% of its filled states, over all its element's atoms, and its marks are the means around their 10% and 90% points. Its count includes its share of the bonds, so a formally empty shell has one too.", "Energies are from the Fermi level, and states are counted down to −17 eV. A shell may have gaps between its marks, so its centre is a mean and needn't be a level. Weight in a distant band can pull a mark far out, and the centre too.", "Densities of states are of both spins, and are converged to about 5%, except beside narrow peaks and in dips. Those at the Fermi level are averaged over about 0.1 eV, so beside a steep edge they take in its tail.", "The rest of the states lies in shells that aren't named, such as most elements' outer s, or in no orbital, as between the atoms. Most metals' empty p shells aren't projected on, so their neighbours' counts and shares take in part of that weight.", "These states are calculated without spin–orbit coupling, which would split W 5d."], "structure": {"cell": {"a": 3.129, "b": 13.296, "c": 13.275}, "sites": [["Nb", "4a", 0, 0.0817, 0], ["V", "4a", 0, 0.4143, 0.0011], ["V", "4a", 0, 0.417, 0.3326], ["W", "4a", 0, 0.2472, 0.5007], ["Mo", "4a", 0, 0.0822, 0.3351], ["Mo", "4a", 0, 0.0838, 0.6688], ["Mo", "4a", 0, 0.25, 0.8348], ["Mo", "4a", 0, 0.2515, 0.1685], ["Mo", "4a", 0, 0.4181, 0.6699]], "relaxed_in": "r²SCAN", "starting_structure": "a calculated one from the Alexandria database"}, "values": {"filled_shells": {"Nb 4d": {"electrons_per_atom": 4.3, "centre_eV": -2.16, "lower_mark_eV": -4.1, "upper_mark_eV": -0.6}, "V 3d": {"electrons_per_atom": 3.8, "centre_eV": -1.62, "lower_mark_eV": -3.6, "upper_mark_eV": -0.4}, "W 5d": {"electrons_per_atom": 4.9, "centre_eV": -2.55, "lower_mark_eV": -4.4, "upper_mark_eV": -0.8}, "Mo 4d": {"electrons_per_atom": 5.2, "centre_eV": -2.57, "lower_mark_eV": -4.4, "upper_mark_eV": -0.8}}, "states_at_the_fermi_level_per_eV_per_atom": 0.54, "mean_states_per_eV_per_atom_in_ranges_from_the_fermi_level": {"−1.5 to 0 eV": 1.12, "−0.3 to 0 eV": 0.56, "0 to 0.3 eV": 0.5, "0 to 1.5 eV": 0.68}, "shares_at_the_fermi_level_percent": {"Mo 4d": 40, "V 3d": 27, "Nb 4d": 9, "W 5d": 6, "the rest": 19}, "states_at_the_fermi_level_per_eV_per_atom_of_its_element": {"Nb 4d": 0.41, "V 3d": 0.65, "W 5d": 0.31, "Mo 4d": 0.38}}, "ground_state": {"method": "r²SCAN", "program": "our DFT code", "energy_above_hull_meV_per_atom": 44, "magnetic_order": "none"}, "notes_on_the_results": {"notes": ["Within 1.5 eV of the Fermi level the density of states, per eV and atom and averaged over about 0.1 eV, is highest (1.46) at −1.15 eV. Within 1.5 eV of the Fermi level it is lowest (0.49) at +0.05 eV."]}, "run_times": {"this_property": ["Our DFT code, r²SCAN single point with density of states (18 atoms, 432 k-points, 2,420-point k-mesh for the density of states): 8.9 min on 16 vCPUs (Intel Xeon)."]}}